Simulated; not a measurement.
{"material": "amorphous SiO₂/largely crystalline HfO₂ with an oxide layer of 75% Ce and 25% Ta", "family": "dipole layers between amorphous silica and largely crystalline hafnia", "design": {"dopant": "Ce", "codopant": "Ta", "share": 25}, "added_cations_1e14_per_cm2": {"Ce": 5.44, "Ta": 1.81}, "method": "Learned potentials made this structure. NEP89 quenched the two films, and PET-MAD relaxed them, and then, with every mass set to 25 u, melted the middle of the stack at 5000 K, held it at 3200 K for 4.5 ps, cooled it to 1400 K in 9 ps and then to 100 K, and relaxed it. r²SCAN at 500 eV (PAW, Γ point, dipole correction) then relaxed it for up to 12 steps, towards 0.12 eV/Å. Atoms tagged 0 stayed where the potentials put them, and those tagged 2 moved as one body. The undoped stacks' and crystalline oxides' values were calculated beforehand in the DFT code, with the same PAW files. A threshold shift is the vacuum step of a blank, which is the same stack with a layer of HfO₂, less this stack's.", "check_against_measurements": "This method missed its check: for six elements, differences between mean shifts were 0.32 V off, where 0.25 was allowed and predicting no change gives 0.44. That supports a large change's direction, and not its size. The other quantities are unchecked. No measured shift was compared for Ce.", "limits": "There is no silicon channel, gate metal or fixed charge, and the layer was put at the interface by hand. The potentials have no explicit long-range electrostatics. PET-MAD's energies favour large dipoles more than r²SCAN's do, so it probably exaggerates differences between layers. The slab's free faces can set its gap. The melt's height is fixed by an assumed volume for each oxide, which the added thickness mostly repeats.", "note": "This is one small glass. Its step scatters from glass to glass by 0.6 to 1.2 V, depending on the layer, so only the mean of many is a prediction. A state's shares are as the DFT code divides it among the atoms, and another division would give other shares.", "zero_of_the_shifts": "The blank only adds HfO₂ to HfO₂, which should shift nothing, yet its vacuum step lies 0.26 ± 0.05 V from that of the stack with no layer, for an unknown cause. So the zero of these shifts is unsure by about that much, and those from the blank were mostly more negative than the measured ones.", "threshold_shift_of_all_cells_V": {"mean": -0.373, "standard_error": 0.055, "cells": 120, "mean_from_the_stack_with_no_layer": -0.098}, "r2SCAN": {"vacuum_step_hafnia_less_silica_eV": -0.404, "slab_gap_eV": 0.974, "highest_filled_state_shares": {"Si": 0.0, "O": 0.95, "Hf": 0.05, "Ce": 0.0, "Ta": 0.0}, "lowest_empty_state_shares": {"Si": 0.0, "O": 0.04, "Hf": 0.0, "Ce": 0.95, "Ta": 0.0}, "threshold_shift_V": -1.076, "largest_force_left_eV_per_angstrom": 0.081, "dopants": {"Ce": {"effective_coordination_number": 5.33, "oxygen_bond_angstrom": 2.241, "share_of_its_oxygens_on_Si": 0.3, "share_of_its_oxygens_on_Hf": 0.67}, "Ta": {"effective_coordination_number": 5.53, "oxygen_bond_angstrom": 1.966, "share_of_its_oxygens_on_Si": 0.25, "share_of_its_oxygens_on_Hf": 0.67}}, "Si_O_Si_bridges": 42, "oxygens_on_one_Si": 12, "O_O_bonds": 0}, "structure_from_the_learned_potentials": {"cell_angstrom": [10.5, 10.5, 29.0], "elements": "Si O Si O O O O O O Si O O Si O O O Si O O O Si O O O Si O O O O O Si O Si Si Si Si Si Si O O O O O Si Si O O O Si O O Si O Si Si O O Si O Si O O O O Si O O O O O Si O O Hf O O O O O O O O Hf Hf O Hf O O Hf O O O O O O O O O Hf Hf Hf Hf Hf Hf Hf O Hf O O O O O Hf Hf Hf Hf O O O Hf O O O Hf O O O Hf O O O O O Hf Hf O O O O Hf O Hf O O Ce O Ce Ce O O O O O O Ta O O Ce O Ce O O O Ta O O O O Ce", "tags": "0010100110000100011111110000010100001110001101101101011001100100011011102112212211121121212121122212121112211112112122112222112222121221121212211111111111111111111111111", "positions_angstrom": [[4.132, 8.754, 5.738], [2.688, 8.373, 5.036], [6.654, 4.553, 13.121], [7.721, 10.191, 6.099], [6.778, 6.02, 12.231], [3.812, 10.216, 6.346], [1.936, 1.716, 5.857], [4.145, 2.839, 10.036], [1.663, 6.279, 9.997], [5.612, 3.394, 6.45], [0.353, 2.418, 7.946], [10.269, 0.332, 6.452], [8.254, 7.881, 8.274], [0.247, 2.106, 12.767], [8.756, 3.938, 7.709], [3.432, 5.638, 8.156], [9.342, 2.672, 8.54], [1.845, 1.688, 10.562], [1.022, 4.15, 11.222], [3.018, 5.432, 12.335], [10.482, 2.89, 14.205], [5.752, 5.222, 9.958], [9.912, 7.743, 14.324], [9.32, 2.698, 10.164], [0.407, 1.832, 6.408], [3.043, 1.366, 8.126], [9.001, 9.326, 8.256], [4.945, 4.82, 6.027], [0.233, 7.231, 5.358], [6.799, 4.539, 14.715], [9.237, 6.753, 5.796], [3.41, 8.066, 9.49], [8.638, 3.799, 6.082], [2.546, 6.866, 8.781], [3.883, 5.871, 6.601], [1.753, 7.31, 5.884], [1.58, 5.656, 11.512], [4.797, 0.195, 15.128], [3.913, 0.094, 10.233], [9.83, 2.774, 5.581], [2.514, 5.866, 5.706], [5.71, 3.415, 8.054], [7.831, 3.53, 12.513], [1.442, 2.689, 11.778], [7.04, 8.724, 5.88], [4.144, 9.207, 15.404], [2.048, 7.196, 14.577], [8.46, 1.379, 8.062], [5.513, 3.614, 9.624], [1.38, 6.668, 19.118], [4.424, 7.41, 6.626], [7.074, 6.018, 10.551], [5.634, 8.903, 5.076], [3.614, 4.151, 13.193], [8.104, 3.47, 10.905], [9.16, 6.843, 7.419], [8.917, 5.226, 5.368], [3.248, 1.485, 9.733], [7.657, 7.313, 9.722], [3.354, 1.25, 6.558], [6.888, 8.104, 7.402], [8.322, 4.995, 10.426], [7.098, 3.296, 5.785], [4.581, 2.198, 6.046], [8.854, 0.055, 7.212], [5.174, 4.002, 12.754], [5.946, 0.573, 16.215], [1.863, 7.658, 7.503], [7.189, 8.477, 14.395], [5.173, 8.522, 11.404], [3.771, 9.041, 10.744], [8.114, 7.74, 5.134], [9.226, 1.697, 23.909], [8.17, 4.177, 16.232], [9.514, 4.355, 17.771], [6.417, 1.695, 23.96], [9.227, 5.199, 23.907], [7.672, 8.913, 20.36], [1.487, 3.446, 22.148], [3.982, 8.696, 23.91], [8.766, 7.154, 18.45], [8.12, 1.711, 20.407], [2.417, 8.378, 16.151], [0.021, 10.444, 23.536], [6.907, 0.132, 18.752], [2.391, 0.052, 19.292], [3.977, 1.702, 23.905], [9.297, 9.524, 17.747], [7.854, 1.697, 22.437], [2.035, 1.326, 17.589], [4.018, 6.945, 21.951], [5.469, 2.384, 19.569], [9.233, 8.698, 23.91], [5.034, 5.344, 19.03], [9.352, 9.913, 12.538], [3.974, 5.2, 23.911], [6.416, 5.195, 23.961], [4.012, 3.453, 21.951], [7.019, 6.409, 19.124], [5.271, 6.946, 23.536], [0.085, 8.093, 18.618], [2.606, 5.197, 22.435], [3.827, 3.473, 19.778], [0.974, 4.901, 18.266], [3.561, 6.884, 19.565], [6.737, 3.446, 22.147], [0.024, 6.946, 23.532], [7.461, 2.781, 17.632], [4.918, 6.564, 14.875], [2.695, 1.812, 20.276], [9.135, 5.773, 15.51], [9.263, 3.445, 21.953], [2.805, 2.672, 16.218], [9.065, 3.331, 19.584], [7.854, 5.197, 22.436], [5.66, 9.741, 20.06], [9.266, 10.445, 21.952], [1.168, 5.197, 23.958], [7.849, 4.981, 20.19], [8.915, 10.49, 19.696], [1.167, 1.695, 23.964], [6.423, 8.698, 23.962], [6.74, 10.445, 22.144], [5.266, 3.447, 23.534], [0.39, 7.415, 16.647], [5.482, 7.849, 19.483], [6.742, 6.948, 22.15], [5.274, 10.445, 23.535], [1.49, 10.447, 22.148], [4.017, 10.443, 21.953], [8.969, 10.219, 15.352], [9.267, 6.948, 21.95], [2.767, 2.857, 12.706], [2.609, 8.698, 22.436], [2.603, 1.697, 22.437], [6.912, 5.74, 17.185], [2.748, 3.926, 18.014], [1.493, 6.948, 22.142], [3.479, 7.021, 17.467], [0.017, 3.445, 23.536], [9.763, 1.517, 18.498], [7.859, 8.697, 22.438], [1.174, 8.695, 23.959], [2.982, 8.765, 20.242], [4.749, 5.351, 16.584], [3.49, 4.178, 14.825], [0.787, 8.877, 13.109], [8.569, 7.965, 16.037], [1.294, 9.76, 15.084], [1.241, 4.966, 16.206], [2.871, 5.163, 20.381], [2.688, 8.96, 11.974], [0.288, 4.428, 13.844], [6.737, 2.817, 10.335], [0.477, 6.061, 14.846], [0.679, 6.624, 12.437], [3.644, 1.285, 15.124], [5.184, 8.06, 13.492], [5.551, 10.455, 13.685], [7.877, 0.085, 13.688], [4.772, 2.92, 16.992], [9.052, 2.705, 14.976], [0.418, 3.799, 19.779], [5.99, 1.667, 17.885], [0.314, 9.69, 19.858], [4.358, 0.074, 18.754], [1.015, 2.273, 15.294], [1.635, 9.332, 17.76], [0.092, 0.584, 16.711]]}, "structure_after_r2SCAN": {"cell_angstrom": [10.5, 10.5, 29.0], "elements": "Si O Si O O O O O O Si O O Si O O O Si O O O Si O O O Si O O O O O Si O Si Si Si Si Si Si O O O O O Si Si O O O Si O O Si O Si Si O O Si O Si O O O O Si O O O O O Si O O Hf O O O O O O O O Hf Hf O Hf O O Hf O O O O O O O O O Hf Hf Hf Hf Hf Hf Hf O Hf O O O O O Hf Hf Hf Hf O O O Hf O O O Hf O O O Hf O O O O O Hf Hf O O O O Hf O Hf O O Ce O Ce Ce O O O O O O Ta O O Ce O Ce O O O Ta O O O O Ce", "tags": "0010100110000100011111110000010100001110001101101101011001100100011011102112212211121121212121122212121112211112112122112222112222121221121212211111111111111111111111111", "positions_angstrom": [[4.132, 8.754, 5.738], [2.688, 8.373, 5.036], [6.776, 4.633, 13.059], [7.721, 10.191, 6.099], [6.912, 6.088, 12.183], [3.812, 10.216, 6.346], [1.936, 1.716, 5.857], [4.202, 2.851, 10.034], [1.602, 6.336, 9.943], [5.612, 3.394, 6.45], [0.353, 2.418, 7.946], [10.269, 0.332, 6.452], [8.254, 7.881, 8.274], [0.391, 2.195, 12.716], [8.756, 3.938, 7.709], [3.432, 5.638, 8.156], [9.342, 2.672, 8.54], [1.973, 1.608, 10.58], [1.16, 4.145, 11.074], [3.167, 5.471, 12.116], [10.723, 3.098, 14.098], [5.806, 5.247, 9.938], [10.186, 8.046, 14.029], [9.369, 2.696, 10.162], [0.407, 1.832, 6.408], [3.043, 1.366, 8.126], [9.001, 9.326, 8.256], [4.945, 4.82, 6.027], [0.233, 7.231, 5.358], [6.923, 4.666, 14.646], [9.237, 6.753, 5.796], [3.458, 8.056, 9.435], [8.638, 3.799, 6.082], [2.546, 6.866, 8.781], [3.883, 5.871, 6.601], [1.753, 7.31, 5.884], [1.67, 5.66, 11.425], [5.179, 0.431, 14.83], [4.119, 0.103, 10.087], [9.83, 2.774, 5.581], [2.514, 5.866, 5.706], [5.71, 3.415, 8.054], [7.942, 3.584, 12.476], [1.589, 2.719, 11.702], [7.04, 8.724, 5.88], [4.528, 9.449, 15.156], [2.339, 7.456, 14.291], [8.46, 1.379, 8.062], [5.56, 3.638, 9.619], [1.739, 6.919, 18.754], [4.424, 7.41, 6.626], [7.132, 6.047, 10.51], [5.634, 8.903, 5.076], [3.773, 4.245, 13.025], [8.168, 3.51, 10.865], [9.16, 6.843, 7.419], [8.917, 5.226, 5.368], [3.358, 1.477, 9.705], [7.71, 7.346, 9.722], [3.354, 1.25, 6.558], [6.888, 8.104, 7.402], [8.375, 5.019, 10.356], [7.098, 3.296, 5.785], [4.581, 2.198, 6.046], [8.854, 0.055, 7.212], [5.335, 4.053, 12.612], [6.369, 0.839, 15.861], [1.863, 7.658, 7.503], [7.485, 8.764, 14.12], [5.44, 8.5, 11.12], [4.0, 9.051, 10.593], [8.114, 7.74, 5.134], [9.613, 1.93, 23.547], [8.493, 4.489, 16.052], [9.871, 4.662, 17.502], [6.804, 1.928, 23.598], [9.614, 5.433, 23.545], [8.025, 9.096, 19.987], [1.874, 3.679, 21.786], [4.369, 8.929, 23.548], [9.143, 7.392, 18.133], [8.467, 1.949, 20.053], [2.794, 8.596, 15.846], [0.408, 10.677, 23.174], [7.252, 0.348, 18.429], [2.729, 0.295, 18.998], [4.364, 1.935, 23.543], [9.594, 9.75, 17.445], [8.241, 1.93, 22.075], [2.381, 1.536, 17.336], [4.405, 7.178, 21.589], [5.818, 2.546, 19.293], [9.62, 8.931, 23.548], [5.403, 5.578, 18.731], [9.589, 10.126, 12.185], [4.361, 5.433, 23.549], [6.803, 5.428, 23.599], [4.399, 3.686, 21.589], [7.414, 6.742, 18.888], [5.658, 7.18, 23.174], [0.448, 8.339, 18.299], [2.992, 5.431, 22.073], [4.216, 3.709, 19.452], [1.36, 5.115, 17.989], [3.914, 7.125, 19.255], [7.124, 3.68, 21.785], [0.411, 7.18, 23.17], [7.782, 3.096, 17.429], [5.187, 6.772, 14.616], [3.082, 2.058, 19.93], [9.38, 6.048, 15.16], [9.65, 3.678, 21.591], [3.161, 2.834, 15.984], [9.428, 3.575, 19.277], [8.241, 5.43, 22.074], [5.976, 9.989, 19.735], [9.653, 10.678, 21.59], [1.554, 5.43, 23.596], [8.229, 5.244, 19.86], [9.25, 10.733, 19.365], [1.554, 1.929, 23.602], [6.81, 8.931, 23.6], [7.127, 10.679, 21.782], [5.653, 3.68, 23.172], [0.643, 7.783, 16.293], [5.806, 8.108, 19.14], [7.129, 7.181, 21.788], [5.661, 10.678, 23.173], [1.877, 10.68, 21.786], [4.404, 10.676, 21.591], [9.379, 10.469, 15.003], [9.654, 7.181, 21.588], [2.913, 2.933, 12.618], [2.996, 8.931, 22.074], [2.99, 1.93, 22.075], [7.255, 6.092, 16.926], [3.141, 4.184, 17.656], [1.88, 7.182, 21.78], [3.845, 7.256, 17.151], [0.404, 3.678, 23.174], [10.069, 1.755, 18.138], [8.245, 8.93, 22.076], [1.56, 8.928, 23.597], [3.333, 8.993, 19.905], [5.096, 5.558, 16.347], [3.716, 4.395, 14.64], [1.044, 9.169, 12.885], [8.878, 8.225, 15.78], [1.702, 10.019, 14.758], [1.503, 5.347, 15.951], [3.193, 5.385, 20.009], [3.046, 9.031, 11.913], [0.576, 4.587, 13.655], [6.802, 2.85, 10.306], [0.741, 6.324, 14.524], [0.855, 6.678, 12.371], [4.012, 1.504, 14.835], [5.514, 8.272, 13.258], [5.869, 10.69, 13.357], [8.19, 0.364, 13.392], [5.127, 3.118, 16.725], [9.304, 2.96, 14.86], [0.811, 3.928, 19.426], [6.363, 1.9, 17.598], [0.682, 9.984, 19.477], [4.706, 0.291, 18.413], [1.303, 2.527, 15.161], [2.009, 9.553, 17.434], [0.44, 0.763, 16.43]]}, "run_times": ["melt and quench of 2 cells with the learned potential PET-MAD, 64 runs (169 atoms): 2,068 to 5,326 s each on 4 vCPUs (AMD EPYC, Intel Xeon).", "r²SCAN relaxation, 127 runs (169 atoms): 461 to 5,617 s each on 16 vCPUs (AMD EPYC, Intel Xeon).", "HSE06 single point, 4 runs (169 atoms): 771 to 1,297 s each on 16 vCPUs (AMD EPYC, Intel Xeon)."]}